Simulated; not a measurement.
{"formula": "Y7In3N2", "space_group": "Cmmm", "property": "surface energy and work function", "of": {"face": "(0 1 0)", "termination": "Y, with In at 0.14 Å beneath it as cut"}, "method": {"name": "r²SCAN on a slab", "program": "dft", "known_error": "In our r²SCAN tests, work functions were 0.2 eV too low on average and up to 0.7 (37 faces of 16 crystals), and five elements' mean surface energies within 21% of measurement; compounds' are untested."}, "notes": ["The surface stress is rough: in our test on one face of a metal, it went from 0.8 to 1.9 N/m with the mesh and the thickness.", "The cut breaks 17.5 Y–In (3.52 Å), 8.8 In–In (3.67 Å) and 8.8 Y–Y (3.46 Å) bonds per nm², for the two new faces together.", "The slab is bare and stoichiometric. A learned potential (PET-OMat) chose its cut and starting positions, from which r²SCAN relaxed it. A reconstruction may have been missed, and no other thickness was tried."], "structure": {"cell": {"a": 4.84, "b": 24.372, "c": 4.721}, "sites": [["Y", "2a", 0, 0, 0], ["Y", "4i", 0, 0.1992, 0], ["Y", "4i", 0, 0.398, 0], ["Y", "4j", 0, 0.0969, 0.5], ["In", "2c", 0.5, 0, 0.5], ["In", "4j", 0, 0.3065, 0.5], ["N", "4i", 0, 0.099, 0]], "relaxed_in": "r²SCAN", "starting_structure": "a calculated one from the Alexandria database", "slab": {"atoms": 12, "thickness_A": 12.2, "surface_cell": {"a": 4.72, "b": 4.84, "gamma": 90.0}}}, "values": {"surface_energy_J_per_m2": 0.66, "work_function_eV": 3.2, "tensile_surface_stress_averaged_over_directions_N_per_m": 0.4, "outer_atoms_move_out_from_slab_middle_A": {"Y": -0.02}}, "ground_state": {"method": "r²SCAN", "program": "dft", "energy_above_hull_meV_per_atom": 39, "magnetic_order": "none"}, "run_times": {"this_property": ["The learned potential PET-OMat, first guess at the structure, which DFT may not use (12 atoms): 8 s on 4 vCPUs (Intel Xeon).", "The learned potential PET-OMat, screening and relaxations of candidate slabs, 3 runs (at most 112 atoms): from 36 s (1 face) to 3.8 min (15 faces) on 16 vCPUs (AMD EPYC), summing to 5.5 min.", "r²SCAN relaxation in a fixed cell, 5 runs (cell with vacuum): from 9 s (12 atoms, 64 k-points, 4 steps) to 6.0 min (72 atoms, 12 k-points, 6 steps) on 16 vCPUs, summing to 13 min.", "r²SCAN single point (12 atoms, 144 k-points, cell with vacuum): 36 s on 4 vCPUs (Intel Xeon Platinum 8488C).", "r²SCAN single point, 9 runs: from 41 s (12 atoms, 864 k-points) to 3.5 min (72 atoms, 36 k-points, cell with vacuum) on 16 vCPUs, summing to 15 min.", "Together these used 9.1 vCPU-hours.", "These runs were for 5 cuts of its faces together."]}}